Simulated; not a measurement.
{"formula": "Fe2PdAu", "space_group": "P4/mmm", "property": "Mössbauer parameters", "of": {"nucleus": "197Au"}, "method": {"name": "r²SCAN", "program": "dft", "known_error": "Those of linear gold(I) were 11 to 38% too small, and those of square-planar gold(III) up to 1.9 mm/s off, most of all where the measured one is near zero. These runs use the DFT code's usual PAW data, as the ground state did."}, "notes": ["The hyperfine field rests on the calculated magnetic order, leaves out its orbital and dipolar parts, which can be as large, and isn't given as a value. It has hardly been tested at this nucleus, and may be several times off.", "Spin–orbit coupling is left out, which can move the gradients at and beside Au. In our tests it moved some heavy elements' by next to nothing, and Bi's in Bi₂Se₃ by over half.", "The gradients are those of the magnetic state, whose order, uneven filling of the orbitals or slight distortion can give a site a gradient or an asymmetry that the structure's symmetry forbids.", "The line was fitted to shifts from −1.47 to +2.45 mm/s, so one outside that range may be further off.", "The remaining notes are on the crystal's structure and ground state.", "r²SCAN puts the magnetic metals Cr, Fe and Co too low in energy beside many of their compounds, so one that has been made can seem unstable, most of all where that element is among its competing phases.", "r²SCAN can give a metal moments that are too large, or that the real one lacks, and can choose the wrong order."], "structure": {"cell": {"a": 3.831, "c": 3.898}, "sites": [["Fe", "2e", 0, 0.5, 0.5], ["Pd", "1a", 0, 0, 0], ["Au", "1c", 0.5, 0.5, 0]], "relaxed_in": "r²SCAN", "starting_structure": "a calculated one from the Alexandria database"}, "values": {"sites": {"Au": {"isomer_shift_mm_per_s": null, "quadrupole_splitting_mm_per_s": 0.34, "Vzz_1e21_V_per_m2": 3.21, "asymmetry": 0, "Vzz_axis": "along c", "contact_hyperfine_field_T": null}}}, "ground_state": {"method": "r²SCAN", "program": "dft", "energy_above_hull_meV_per_atom": 51, "magnetic_order": "ferromagnetic"}, "notes_on_the_results": {"notes": ["The parameters are for atoms at rest. Velocities are for the γ ray of 77.3 keV. The splitting has the sign of eQVzz, for the ground level's tabulated quadrupole moment Q of +547 mb (Stone, IAEA, INDC(NDS)-0833, 2021).", "At Au the isomer shift comes out as +3.34 mm/s.", "At Au the calculation gives a contact hyperfine field of −94.9 T, counted as positive along the crystal's net spin moment.", "By Löwdin's projections in the DFT code, Au's d orbitals hold 9.64 electrons, and dxy + dx²−y² − (dxz + dyz)/2 − dz² is +0.02, with z along the axis of Vzz. These counts move charge from anions to cations, so they compare only between sites with like neighbours, and to about 0.03 electron. A positive imbalance makes Vzz more positive, but uneven p orbitals, which aren't counted, often outweigh it.", "The isomer shift is against a source in Pt, from the density at the nucleus by a straight line that is fitted to the measured shifts of 12 sites. It misses those by nearly a fifth of their range, so the shift isn't given as a value."]}, "run_times": {"this_property": ["r²SCAN single point with electric field gradients (4 atoms, 17,640 k-points, spin-polarised): 82 s on 16 vCPUs (Intel Xeon).", "r²SCAN single point with electric field gradients on a coarser k-mesh as a check (4 atoms, 6,750 k-points, spin-polarised): 54 s on 4 vCPUs (Intel Xeon).", "r²SCAN single point (4 atoms, 3,456 k-points, spin-polarised): 93 s on 4 vCPUs (Intel Xeon).", "Together these used 32 vCPU-minutes."]}}